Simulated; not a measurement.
{"formula": "BaSr2AlO4F", "space_group": "I4/mcm", "property": "Seebeck coefficient against doping and temperature", "of": {"carriers": "electrons"}, "method": {"name": "Boltzmann equation at a constant relaxation time, on HSE06's bands with spin–orbit coupling, as our own script fitted them to its levels and r²SCAN's", "program": "The DFT code and BoltzTraP2 26.3.1"}, "notes": ["BoltzTraP2 interpolated the bands from 111 k-points that symmetry leaves distinct, and misses further points near the edges by about 2 meV.", "Each mass is that of one parabolic band with as many electrons and the same conductivity or Seebeck coefficient.", "The values without an axis are for grains of all orientations side by side.", "While one sign of carrier conducts, the coefficient depends on how the relaxation time changes with energy, and not on its length. The second set of values has scattering in proportion to the density of states, which in doped crystals missed measurements by more, nearly always falling short, and sometimes had the wrong sign.", "Doping only moves the Fermi level in the static crystal's bands, which is crude at 10²¹ per cm³. Phonon drag and polarons are left out, and whether the crystal can be so doped or so heated isn't calculated.", "The remaining notes are on the crystal's structure and ground state.", "The gap in r²SCAN is typically 20 to 30% too narrow, by our tests."], "caution": "Some of these results are doubtful; see the notes after them.", "structure": {"cell": {"a": 6.901, "c": 11.206}, "sites": [["Ba", "4a", 0, 0, 0.25], ["Sr", "8h", 0.1688, 0.6688, 0], ["Al", "4b", 0, 0.5, 0.25], ["O", "16l", 0.1385, 0.6385, 0.3535], ["F", "4c", 0, 0, 0]], "relaxed_in": "r²SCAN", "starting_structure": "a calculated one from the Materials Cloud three-dimensional crystals database, as copied in the data set Massive Atomic Diversity"}, "values": {"net_doping_per_cm3": [1e+18, 1e+19, 1e+20, 1e+21], "seebeck_coefficient_microvolt_per_K": {"300 K": [-422, -244, -139, -53], "600 K": [-601, -406, -234, -92], "900 K": [-678, -481, -290, -119]}, "seebeck_coefficient_with_scattering_by_density_of_states_microvolt_per_K": {"300 K": [-320, -133, -2, -30], "600 K": [-450, -256, -91, -41], "900 K": [-539, -342, -161, -52]}, "seebeck_coefficient_by_axis_microvolt_per_K": {"a": {"300 K": [-416, -237, -134, -50], "600 K": [-593, -399, -228, -88], "900 K": [-671, -474, -284, -115]}, "c": {"300 K": [-433, -257, -147, -58], "600 K": [-613, -418, -242, -97], "900 K": [-687, -490, -298, -125]}}, "conductivity_over_relaxation_time_1e18_per_ohm_m_s": {"300 K": [0.062, 0.58, 4.3, 32], "600 K": [0.042, 0.41, 3.8, 30], "900 K": [0.034, 0.34, 3.2, 26]}, "conductivity_over_relaxation_time_by_axis_1e18_per_ohm_m_s": {"a": {"300 K": [0.059, 0.56, 3.9, 27], "600 K": [0.038, 0.37, 3.3, 25], "900 K": [0.03, 0.29, 2.8, 22]}, "c": {"300 K": [0.066, 0.64, 5.2, 41], "600 K": [0.05, 0.5, 4.7, 39], "900 K": [0.043, 0.43, 4.1, 35]}}, "fermi_level_above_the_conduction_band_bottom_eV": {"300 K": [-0.05, 0.01, 0.1, 0.27], "600 K": [-0.2, -0.08, 0.05, 0.25], "900 K": [-0.38, -0.2, -0.01, 0.23]}, "conductivity_mass_in_electron_masses": {"300 K": [0.46, 0.48, 0.65, 0.89], "600 K": [0.67, 0.68, 0.75, 0.94], "900 K": [0.83, 0.83, 0.87, 1.1]}, "seebeck_mass_in_electron_masses": {"300 K": [0.57, 0.65, 1.2, 1.8], "600 K": [1.1, 1.2, 1.4, 1.6], "900 K": [1.4, 1.4, 1.5, 1.5]}, "highest_power_factor_over_relaxation_time_1e10_W_per_m_K2_s": {"300 K": 10, "600 K": 29, "900 K": 42}, "doping_at_that_power_factor_per_cm3": {"300 K": 4e+20, "600 K": 5e+20, "900 K": 5e+20}, "seebeck_coefficient_at_that_power_factor_microvolt_per_K": {"300 K": -87, "600 K": -133, "900 K": -163}, "with_a_coefficient_of_at_least_100_microvolt_per_K": {"highest_power_factor_over_relaxation_time_1e10_W_per_m_K2_s": {"300 K": 10}, "doping_at_that_power_factor_per_cm3": {"300 K": 3e+20}, "seebeck_coefficient_at_that_power_factor_microvolt_per_K": {"300 K": -101}}, "gap_of_these_bands_eV": 6.12}, "ground_state": {"method": "r²SCAN", "program": "dft", "energy_above_hull_meV_per_atom": 0, "magnetic_order": "none"}, "notes_on_the_results": {"notes": ["The bands are r²SCAN's, corrected by a fit to HSE06's own levels at 35 k-points. Near the edges the fit misses a point that is left out of it by about 2 meV, on average.", "The bands have a gap of 6.12 eV, against a gap of 5.18 eV in r²SCAN with spin–orbit coupling.", "Within 0.3 eV of their bottom, the conduction bands have minima at Γ (one valley) and at the zone-boundary point k = (0.5, 0.5, 0) (2 valleys, 0.09 eV higher). Here k is in the reciprocal axes of the conventional cell. Valleys with a barrier of under 15 meV between them count as one.", "The highest power factor is sought among the dopings of 10¹⁷ to 10²¹ per cm³ that give the coefficient the carriers' own sign, and leave the Fermi level within 0.5 eV of the gap. At 300 K its coefficient is under 100 μV/K in size, so the carriers' own conduction of heat would leave a poor thermoelectric."], "on_the_method": {"known_error": "In our only tests with gaps over 1 eV in r²SCAN, on three oxides and TiCoSb, whose gaps reach 2.2 eV, it fell short of all 14 measured coefficients, typically by a third."}}, "run_times": {"this_property": ["r²SCAN+SOC single point with band energies, 6 runs (18 atoms, 32 k-points): from 9 s (bands at 5 k-points) to 40 s (bands at 93 k-points) on 16 vCPUs (AMD EPYC), summing to 1.7 min.", "Gaussian-process model of a hybrid's correction to the bands, 3 runs: 1 to 2 s each on 4 vCPUs (Intel Xeon), summing to 4 s.", "HSE06+SOC single point with band energies, 2 runs (18 atoms, 16 k-points, light settings): 1.8 min (bands at 12 k-points) and 2.9 min (bands at 18 k-points) on 16 vCPUs (AMD EPYC).", "BoltzTraP2, band interpolation and Boltzmann transport (18 atoms, 16 bands, 111 irreducible k-points): 7 s on 4 vCPUs (Intel Xeon).", "BoltzTraP2, band interpolation and search for valleys (18 atoms, 16 bands, 111 irreducible k-points): 2 s on 4 vCPUs (Intel Xeon).", "Together these used 1.7 vCPU-hours."]}}